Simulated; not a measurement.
{"material": "amorphous SiO₂/largely crystalline HfO₂ with an oxide layer of In, at 10.9×10¹⁴ cations/cm²", "family": "thinner and thicker dipole layers between amorphous silica and largely crystalline hafnia", "design": {"dopant": "In", "codopant": null, "share": 50, "cations": 12}, "added_cations_1e14_per_cm2": {"In": 10.88}, "method": "Learned potentials made this structure. NEP89 quenched the two films, and PET-MAD relaxed them, and then, with every mass set to 25 u, melted the middle of the stack at 5000 K, held it at 3200 K for 4.5 ps, cooled it to 1400 K in 9 ps and then to 100 K, and relaxed it. r²SCAN at 500 eV (PAW, Γ point, dipole correction) then relaxed it for up to 12 steps, towards 0.12 eV/Å. Atoms tagged 0 stayed where the potentials put them, and those tagged 2 moved as one body. The undoped stacks' and crystalline oxides' values were calculated beforehand in the DFT code, with the same PAW files. A threshold shift is the vacuum step of a blank, which is the same stack with a layer of HfO₂, less this stack's. The blank's layer has as many cations as this one. What HSE06 adds to the blank is taken from a blank with eight. No cell was tested for whether bonds still join the silica to the hafnia.", "check_against_measurements": "At this dose the method failed its check. With La, Al and Y, mean shifts from the blank were 0.37 V off, where predicting no shift gives 0.29, though the three came out in the measured order. From the stack with no layer, which wasn't the check's zero, they were 0.20 V off. The measured values were interpolated or scaled from other doses, and the other elements and quantities are unchecked at this one. No measured shift was compared for In.", "limits": "There is no silicon channel, gate metal or fixed charge, and the layer was put at the interface by hand. The potentials have no explicit long-range electrostatics. PET-MAD's energies favour large dipoles more than r²SCAN's do, so it probably exaggerates differences between layers. The slab's free faces can set its gap. The melt's height is fixed by an assumed volume for each oxide, which the added thickness mostly repeats.", "note": "This is one small glass. Its step scatters from glass to glass by 0.6 to 1.2 V, depending on the layer, so only the mean of many is a prediction. A state's shares are as the DFT code divides it among the atoms, and another division would give other shares.", "zero_of_the_shifts": "The blank only adds HfO₂ to HfO₂, which should shift nothing, yet its vacuum step lies 0.41 ± 0.05 V from that of the stack with no layer, for an unknown cause. So the zero of these shifts is unsure by about that much, and those from the blank were mostly more negative than the measured ones. This layer's mean shift is negative from the blank and positive from the stack with no layer, so the calculation doesn't show which way it moves a threshold.", "threshold_shift_of_all_cells_V": {"mean": -0.212, "standard_error": 0.07, "cells": 126, "mean_from_the_stack_with_no_layer": 0.197}, "r2SCAN": {"vacuum_step_hafnia_less_silica_eV": -0.982, "slab_gap_eV": 2.363, "highest_filled_state_shares": {"O": 0.96, "Si": 0.0, "Hf": 0.04, "In": 0.0}, "lowest_empty_state_shares": {"O": 0.55, "Si": 0.04, "Hf": 0.02, "In": 0.38}, "threshold_shift_V": -0.849, "largest_force_left_eV_per_angstrom": 0.045, "dopants": {"In": {"effective_coordination_number": 4.79, "oxygen_bond_angstrom": 2.136, "share_of_its_oxygens_on_Si": 0.5, "share_of_its_oxygens_on_Hf": 0.47}}, "Si_O_Si_bridges": 39, "oxygens_on_one_Si": 18, "O_O_bonds": 0}, "structure_from_the_learned_potentials": {"cell_angstrom": [10.5, 10.5, 30.0], "elements": "O Si O Si O O O Si Si Si Si O O O O O O O Si O O O O O O O O Si Si O O O Si Si Si Si O O O O O Si O Si Si O O Si O O O Si Si Si O O Si O O O O O O O O O O Si Si O O Si O O O Hf Hf O O O O Hf Hf O O Hf O O O Hf Hf O Hf O O O O O O Hf Hf Hf O Hf Hf O O O O O O O O O Hf Hf Hf O O O O Hf Hf O O O Hf O O Hf O Hf Hf O Hf O O O O Hf O O O O In In O O In O O In In O O O In O O In O In In O O O O In O In In O O O", "tags": "000111001000100001110011001000101100001100001110000111111100111110111110122111221122221221111121112222111211111111122221222222111121212122122222111111111111111111111111111111", "positions_angstrom": [[5.39, 8.342, 5.681], [2.246, 3.444, 5.765], [2.34, 6.485, 7.749], [1.666, 0.219, 13.073], [6.662, 4.796, 10.863], [5.1, 2.746, 16.355], [1.194, 2.421, 5.047], [0.856, 8.887, 6.263], [7.865, 4.221, 9.891], [4.861, 2.137, 6.379], [2.404, 6.354, 6.12], [0.125, 1.775, 7.372], [9.62, 9.293, 10.366], [1.341, 10.381, 5.826], [5.27, 7.155, 7.996], [6.27, 3.005, 6.391], [5.158, 4.375, 8.24], [3.921, 2.917, 10.435], [2.487, 2.154, 10.944], [2.059, 8.153, 15.976], [3.773, 2.955, 5.472], [7.704, 4.504, 8.275], [2.642, 10.155, 14.231], [2.913, 0.83, 17.617], [3.962, 6.274, 5.751], [1.108, 8.76, 7.861], [2.395, 7.748, 10.099], [6.443, 4.4, 7.244], [5.823, 9.786, 6.294], [7.312, 9.922, 5.706], [7.521, 0.255, 10.2], [1.628, 7.661, 5.525], [3.711, 3.538, 16.031], [7.174, 1.741, 10.668], [0.986, 2.712, 8.352], [5.941, 8.342, 8.852], [6.418, 5.698, 6.252], [5.719, 9.681, 7.923], [2.588, 0.812, 11.834], [0.649, 1.317, 13.735], [4.353, 1.982, 7.93], [0.433, 1.247, 5.869], [5.031, 0.62, 5.821], [8.786, 10.09, 6.258], [9.74, 9.104, 11.998], [5.269, 8.432, 10.285], [0.762, 9.491, 12.482], [1.553, 7.498, 8.762], [9.752, 8.802, 5.995], [9.444, 0.815, 5.406], [1.853, 4.984, 5.43], [1.89, 4.8, 12.264], [0.023, 5.316, 9.827], [1.961, 2.141, 17.928], [5.762, 6.727, 12.536], [1.865, 3.207, 11.978], [3.186, 8.817, 14.974], [6.268, 2.436, 9.492], [0.121, 3.906, 8.999], [8.699, 10.322, 7.874], [7.567, 8.292, 9.089], [3.715, 5.201, 15.891], [5.657, 4.284, 14.162], [0.15, 6.667, 8.996], [1.668, 1.902, 9.584], [2.088, 3.343, 7.364], [1.086, 5.425, 11.02], [8.4, 9.679, 9.348], [4.842, 2.986, 9.046], [8.692, 10.09, 12.742], [4.322, 9.22, 16.116], [5.295, 6.881, 6.394], [0.88, 7.564, 21.242], [7.761, 0.594, 24.949], [7.432, 9.344, 23.136], [7.828, 7.127, 19.759], [10.48, 2.39, 20.7], [8.875, 8.825, 20.401], [10.201, 0.599, 24.898], [4.904, 9.351, 22.939], [7.365, 8.872, 18.321], [7.392, 3.348, 19.603], [1.07, 4.094, 23.424], [2.51, 4.093, 24.951], [4.951, 7.599, 24.898], [8.906, 5.844, 24.524], [0.861, 4.141, 21.31], [7.76, 4.094, 24.953], [2.183, 2.344, 23.136], [9.077, 1.843, 17.296], [7.745, 0.0, 19.786], [0.637, 0.577, 21.289], [4.28, 2.722, 20.957], [7.954, 3.852, 17.365], [2.51, 0.593, 24.95], [6.08, 4.048, 21.232], [8.391, 5.395, 13.988], [6.2, 0.128, 21.082], [7.433, 2.346, 23.137], [3.655, 5.844, 24.525], [3.656, 9.343, 24.524], [6.32, 4.096, 23.426], [2.818, 3.455, 17.453], [1.861, 5.872, 20.693], [0.426, 9.322, 20.33], [2.182, 9.344, 23.136], [7.238, 1.364, 18.25], [6.291, 6.545, 15.95], [8.44, 2.785, 10.442], [3.491, 4.571, 20.696], [0.365, 5.166, 16.196], [8.325, 1.908, 20.657], [2.451, 9.409, 19.892], [8.858, 0.091, 16.23], [4.312, 9.599, 20.826], [1.069, 0.594, 23.425], [8.906, 2.345, 24.526], [10.201, 4.1, 24.895], [10.155, 2.351, 22.94], [6.368, 7.516, 21.294], [7.761, 7.594, 24.95], [1.07, 7.594, 23.422], [8.906, 9.344, 24.525], [2.51, 7.593, 24.948], [10.154, 9.354, 22.939], [10.154, 5.853, 22.939], [2.742, 9.197, 17.898], [9.157, 2.598, 15.255], [5.353, 2.642, 19.321], [5.061, 6.003, 20.78], [2.183, 5.843, 23.136], [9.364, 8.851, 17.301], [6.32, 7.594, 23.424], [9.028, 6.964, 18.102], [6.319, 0.594, 23.424], [9.598, 3.112, 18.959], [7.433, 5.844, 23.138], [10.201, 7.599, 24.895], [1.21, 5.713, 18.843], [3.655, 2.343, 24.526], [4.905, 2.35, 22.942], [4.95, 4.098, 24.897], [4.951, 0.596, 24.896], [4.904, 5.853, 22.941], [7.73, 6.311, 12.183], [2.18, 6.127, 16.986], [3.615, 7.786, 13.785], [0.641, 2.086, 16.958], [5.573, 7.828, 17.456], [3.464, 5.296, 12.225], [4.785, 9.741, 18.757], [5.353, 3.808, 12.217], [4.907, 6.261, 14.405], [9.448, 7.533, 12.44], [9.703, 8.082, 15.575], [3.626, 0.88, 21.097], [5.082, 1.21, 17.774], [8.999, 5.309, 10.44], [0.684, 8.86, 18.243], [9.789, 5.052, 18.108], [1.037, 5.058, 13.627], [3.991, 7.34, 11.399], [10.11, 6.46, 14.468], [1.642, 2.289, 19.484], [2.789, 2.944, 14.859], [8.302, 5.162, 19.966], [3.551, 7.232, 20.888], [0.752, 3.227, 14.979], [9.588, 0.304, 18.802], [9.197, 0.72, 14.29], [7.209, 4.57, 15.558], [6.045, 6.391, 19.03], [3.546, 7.35, 18.039], [6.4, 1.993, 12.053]]}, "structure_after_r2SCAN": {"cell_angstrom": [10.5, 10.5, 30.0], "elements": "O Si O Si O O O Si Si Si Si O O O O O O O Si O O O O O O O O Si Si O O O Si Si Si Si O O O O O Si O Si Si O O Si O O O Si Si Si O O Si O O O O O O O O O O Si Si O O Si O O O Hf Hf O O O O Hf Hf O O Hf O O O Hf Hf O Hf O O O O O O Hf Hf Hf O Hf Hf O O O O O O O O O Hf Hf Hf O O O O Hf Hf O O O Hf O O Hf O Hf Hf O Hf O O O O Hf O O O O In In O O In O O In In O O O In O O In O In In O O O O In O In In O O O", "tags": "000111001000100001110011001000101100001100001110000111111100111110111110122111221122221221111121112222111211111111122221222222111121212122122222111111111111111111111111111111", "positions_angstrom": [[5.39, 8.342, 5.681], [2.246, 3.444, 5.765], [2.34, 6.485, 7.749], [1.639, 0.238, 12.936], [6.687, 4.74, 10.834], [5.097, 2.72, 15.992], [1.194, 2.421, 5.047], [0.856, 8.887, 6.263], [7.902, 4.193, 9.878], [4.861, 2.137, 6.379], [2.404, 6.354, 6.12], [0.125, 1.775, 7.372], [9.684, 9.27, 10.238], [1.341, 10.381, 5.826], [5.27, 7.155, 7.996], [6.27, 3.005, 6.391], [5.158, 4.375, 8.24], [3.96, 2.896, 10.413], [2.509, 2.15, 10.88], [2.042, 8.065, 15.648], [3.773, 2.955, 5.472], [7.704, 4.504, 8.275], [2.593, 10.188, 14.105], [2.908, 0.845, 17.264], [3.962, 6.274, 5.751], [1.108, 8.76, 7.861], [2.383, 7.792, 10.084], [6.443, 4.4, 7.244], [5.823, 9.786, 6.294], [7.312, 9.922, 5.706], [7.529, 0.2, 10.156], [1.628, 7.661, 5.525], [3.737, 3.547, 15.679], [7.215, 1.686, 10.619], [0.986, 2.712, 8.352], [5.941, 8.342, 8.852], [6.418, 5.698, 6.252], [5.719, 9.681, 7.923], [2.63, 0.814, 11.752], [0.593, 1.344, 13.511], [4.353, 1.982, 7.93], [0.433, 1.247, 5.869], [5.031, 0.62, 5.821], [8.786, 10.09, 6.258], [9.783, 9.077, 11.863], [5.23, 8.55, 10.241], [0.79, 9.486, 12.338], [1.553, 7.498, 8.762], [9.752, 8.802, 5.995], [9.444, 0.815, 5.406], [1.853, 4.984, 5.43], [1.982, 4.827, 12.123], [0.04, 5.332, 9.785], [1.967, 2.162, 17.569], [5.841, 6.904, 12.382], [1.862, 3.233, 11.852], [3.155, 8.794, 14.692], [6.284, 2.39, 9.468], [0.121, 3.906, 8.999], [8.699, 10.322, 7.874], [7.564, 8.249, 9.08], [3.742, 5.214, 15.573], [5.723, 4.344, 13.951], [0.131, 6.68, 8.948], [1.69, 1.873, 9.536], [2.088, 3.343, 7.364], [1.188, 5.463, 10.883], [8.41, 9.635, 9.309], [4.877, 2.974, 9.028], [8.689, 10.037, 12.559], [4.32, 9.166, 15.787], [5.295, 6.881, 6.394], [0.884, 7.657, 20.865], [7.765, 0.7, 24.554], [7.437, 9.45, 22.74], [7.836, 7.205, 19.403], [10.497, 2.481, 20.334], [8.89, 8.893, 20.029], [10.206, 0.705, 24.503], [4.908, 9.456, 22.544], [7.358, 8.944, 17.992], [7.371, 3.433, 19.252], [1.074, 4.2, 23.029], [2.514, 4.199, 24.556], [4.955, 7.704, 24.502], [8.911, 5.95, 24.129], [0.874, 4.234, 20.924], [7.765, 4.2, 24.558], [2.188, 2.45, 22.741], [9.066, 1.916, 16.983], [7.764, 0.087, 19.456], [0.642, 0.67, 20.91], [4.254, 2.801, 20.574], [7.911, 3.898, 17.1], [2.515, 0.699, 24.555], [6.077, 4.145, 20.834], [8.488, 5.421, 13.797], [6.199, 0.234, 20.706], [7.437, 2.451, 22.742], [3.659, 5.949, 24.13], [3.66, 9.448, 24.129], [6.324, 4.201, 23.03], [2.821, 3.476, 17.082], [1.873, 5.968, 20.356], [0.429, 9.413, 19.976], [2.187, 9.45, 22.741], [7.234, 1.416, 17.925], [6.328, 6.604, 15.664], [8.471, 2.739, 10.389], [3.5, 4.671, 20.306], [0.372, 5.181, 15.933], [8.335, 1.993, 20.294], [2.445, 9.478, 19.542], [8.806, 0.171, 15.926], [4.305, 9.668, 20.469], [1.074, 0.7, 23.03], [8.911, 2.45, 24.131], [10.206, 4.205, 24.499], [10.16, 2.457, 22.545], [6.372, 7.614, 20.896], [7.766, 7.7, 24.555], [1.075, 7.7, 23.027], [8.91, 9.45, 24.13], [2.515, 7.698, 24.553], [10.159, 9.459, 22.543], [10.158, 5.959, 22.544], [2.72, 9.215, 17.569], [9.111, 2.694, 14.959], [5.332, 2.709, 18.948], [5.057, 6.092, 20.394], [2.187, 5.948, 22.741], [9.354, 8.93, 16.967], [6.324, 7.7, 23.029], [9.022, 7.034, 17.729], [6.324, 0.699, 23.029], [9.634, 3.174, 18.599], [7.438, 5.949, 22.743], [10.206, 7.705, 24.5], [1.207, 5.8, 18.522], [3.66, 2.449, 24.131], [4.91, 2.456, 22.547], [4.955, 4.204, 24.502], [4.956, 0.702, 24.501], [4.908, 5.959, 22.545], [7.752, 6.342, 12.07], [2.218, 6.104, 16.696], [3.565, 7.802, 13.47], [0.645, 2.106, 16.602], [5.579, 7.89, 17.143], [3.556, 5.28, 12.083], [4.78, 9.78, 18.403], [5.362, 3.683, 12.11], [4.931, 6.305, 14.155], [9.518, 7.509, 12.264], [9.718, 8.208, 15.233], [3.626, 0.956, 20.708], [5.094, 1.234, 17.442], [9.032, 5.281, 10.427], [0.682, 8.926, 17.887], [9.799, 5.128, 17.82], [1.114, 5.125, 13.453], [3.997, 7.412, 11.33], [10.194, 6.528, 14.254], [1.667, 2.36, 19.122], [2.81, 2.982, 14.493], [8.328, 5.236, 19.605], [3.57, 7.343, 20.539], [0.754, 3.27, 14.701], [9.605, 0.379, 18.455], [9.087, 0.83, 13.993], [7.27, 4.641, 15.307], [6.07, 6.433, 18.66], [3.55, 7.381, 17.736], [6.485, 1.918, 12.029]]}, "run_times": ["melt and quench of 2 cells with the learned potential PET-MAD, 64 runs (174 atoms): 3,226 to 5,689 s each on 4 vCPUs (AMD EPYC, Intel Xeon).", "r²SCAN relaxation, 127 runs (174 atoms): 132 to 1,174 s each on 16 vCPUs (AMD EPYC, Intel Xeon).", "HSE06 single point, 4 runs (174 atoms): 539 to 1,012 s each on 16 vCPUs (AMD EPYC, Intel Xeon)."]}